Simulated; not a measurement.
{"formula": "LaAl3", "space_group": "P6_3/mmc", "property": "relaxed structure and ground state", "method": {"name": "r²SCAN0", "program": "dft", "in_general": "The crystal is relaxed with density functional theory in a plane-wave PAW code, using r²SCAN0, a hybrid of r²SCAN with a quarter of exact exchange, with spin. DFT starts from a learned potential's guess (PET-MAD or PET-OMat) where that lies near the starting structure, and from the starting structure too where the guess goes far. A few collinear magnetic orders are tried wherever a moment survives, and the relaxation keeps the starting symmetry unless such an order lowers it. All this is at 0 K, for perfectly ordered crystals, without zero-point energy, spin–orbit coupling, a Hubbard U or long-range dispersion forces. Here r²SCAN relaxes each crystal first and searches its magnetic orders. r²SCAN0 then relaxes it again on a coarser k-mesh, and its energy is corrected to the usual mesh by the change that r²SCAN shows between the two. In HSE06, where we tested it, that leaves an error of about 2 meV per atom in an insulator, and up to 20 in a metal. Where both functionals give a crystal no moments and a gap of over 0.15 eV, and r²SCAN shows that the coarser mesh displaces its structure, that is corrected in the same way."}, "notes": ["r²SCAN0 began from r²SCAN's result, and ran on a coarser k-mesh. Its energy is corrected to the usual mesh by the change that r²SCAN shows between the two, which in a metal leaves it uncertain by 5 to 20 meV per atom."], "values": {"volume_Å3_per_atom": 22.26, "density_g_per_cm3": 4.1, "formation_energy_eV_per_atom": -0.558, "band_gap_eV": 0.0, "magnetic_order": "none"}, "structure": {"cell": {"a": 6.636, "c": 4.669}, "sites": [["La", "2c", "1/3", "2/3", 0.25], ["Al", "6h", 0.8637, 0.7274, 0.25]], "relaxed_in": "r²SCAN0", "starting_structure": "a calculated one from the Materials Project", "before_relaxation": {"space_group": "P6_3/mmc", "cell": {"a": 6.695, "c": 4.622}, "sites": [["La", "2c", "1/3", "2/3", 0.25], ["Al", "6h", 0.8645, 0.729, 0.25]]}}, "notes_on_the_results": {"notes": ["Relaxed LaAl₃: space group P6_3/mmc, 8 atoms in the primitive cell, 22.26 Å³ per atom, 4.10 g/cm³", "Neighbours: La has 12 Al (6 at 3.25 and 6 at 3.34 Å) [distorted anticuboctahedron]. Al has 6 Al (2 at 2.71 and 4 at 2.81 Å) and 4 La (2 at 3.25 and 2 at 3.34 Å).", "Formation energy: −0.558 eV per atom, from double hcp La (space group P6_3/mmc) and fcc Al (space group Fm-3m).", "Magnetism: no moments.", "r²SCAN had relaxed the crystal to 22.42 Å³ per atom.", "Band gap (r²SCAN0): none, so it is a metal."]}, "run_times": {"this_calculation": ["r²SCAN single point, 6 runs (8 atoms): from 4 s (96 k-points) to 8 s (704 k-points) on 4 vCPUs (AMD EPYC), summing to 38 s.", "r²SCAN relaxation (8 atoms, 288 k-points, 6 steps): 12 s on 4 vCPUs (AMD EPYC).", "r²SCAN relaxation (8 atoms, 704 k-points, 5 steps): 5 s on 16 vCPUs (AMD EPYC).", "r²SCAN0 relaxation (8 atoms, 96 k-points, 6 steps): 1.7 min on 16 vCPUs (AMD EPYC).", "Together these used 32 vCPU-minutes."]}}